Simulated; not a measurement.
{"formula": "NaBr", "space_group": "Fm-3m", "property": "the elastic constants, and the bulk, shear and Young's moduli", "method": {"name": "small strains, starting from the crystal as relaxed in vdW-DF3-opt2", "program": "VASP 6.6.1", "run_in": "vdW-DF3-opt2", "as_run": ["VASP strained the relaxed crystal, in vdW-DF3-opt2."], "in_general": "The cell is strained slightly along each independent direction, its atoms are relaxed, and the elastic constants are read from the stresses, in the ground state's own method and magnetic order. The moduli are Hill's means for a dense polycrystal at 0 K. They say how a perfect crystal gives at first, and nothing of when it yields or breaks. Our DFT code, VASP or ABINIT gives the forces and stresses, and our own scripts fit the constants to them. Outside our DFT code they also relax the atoms, and they correct VASP's stress for its cutoff."}, "notes": ["VASP strained the relaxed crystal, in vdW-DF3-opt2."], "structure": {"cell": {"a": 5.921}, "sites": [["Na", "4a", 0, 0, 0], ["Br", "4b", 0.5, 0.5, 0.5]], "relaxed_in": "vdW-DF3-opt2", "starting_structure": "a measured one from the Crystallography Open Database"}, "values": {"bulk_modulus_in_GPa": 23, "shear_modulus_in_GPa": 13, "Young's_modulus_in_GPa": 34}, "notes_on_the_results": {"notes": ["Elastic constants in GPa (atoms relaxed under strains of about 1%): C₁₁ = 49.7, C₁₂ = 9.2, C₄₄ = 10.2.", "A polycrystal, by Hill's mean: bulk modulus 22.7 GPa, shear modulus 13.4 GPa, Young's modulus 33.7 GPa, Poisson's ratio 0.25."]}, "run_times": {"this_calculation": ["The learned potential PET-OMat, finite-difference Hessian to precondition DFT's relaxation, 2 runs (2 atoms): 1 s each on 4 vCPUs (AMD EPYC).", "VASP, vdW-DF3-opt2 relaxation in a fixed cell for the elastic constants, 2 runs (2 atoms, 7×7×7 k-mesh, 1 step): 16 to 17 s each on 16 vCPUs.", "Together these used 8.9 vCPU-minutes."]}}